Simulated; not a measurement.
{"formula": "Sr2Pd3AlGe4", "space_group": "P-4m2", "property": "electric field gradients and quadrupole couplings", "method": {"name": "r²SCAN", "program": "our DFT code", "known_error": "In our tests on 74 crystals, 83 quadrupole couplings of various elements lay typically 10% from the measured ones, and within 25% four times in five, though small ones can be far off."}, "notes": ["The gradients are for atoms at rest. Vzz is the tensor's principal value of largest size. A coupling is the size of eQVzz/h, for the isotope's tabulated quadrupole moment Q (Stone, IAEA, INDC(NDS)-0833, 2021). A site's number counts its element's sites in the structure's order."], "caution": "Some of these results are doubtful; see the notes after them.", "structure": {"cell": {"a": 4.3, "c": 10.765}, "sites": [["Sr", "2g", 0, 0.5, 0.2544], ["Pd", "1a", 0, 0, 0], ["Pd", "2g", 0, 0.5, 0.6258], ["Al", "1b", 0.5, 0.5, 0], ["Ge", "1c", 0.5, 0.5, 0.5], ["Ge", "1d", 0, 0, 0.5], ["Ge", "2g", 0, 0.5, 0.862]], "relaxed_in": "r²SCAN", "starting_structure": "a calculated one from the Alexandria database"}, "values": {"sites": {"Sr": {"Vzz_1e21_V_per_m2": 2.81, "asymmetry": 0.4, "isotope": "87Sr", "quadrupole_coupling_size_MHz": 20.7, "highest_NQR_line_MHz": 3.41}, "Pd1": {"Vzz_1e21_V_per_m2": -0.69, "asymmetry": 0.0, "isotope": "105Pd", "quadrupole_coupling_size_MHz": 11.0, "highest_NQR_line_MHz": 3.3}, "Pd2": {"Vzz_1e21_V_per_m2": -3.04, "asymmetry": 0.02, "isotope": "105Pd", "quadrupole_coupling_size_MHz": 48.5, "highest_NQR_line_MHz": 14.5}, "Al": {"Vzz_1e21_V_per_m2": -1.08, "asymmetry": 0.0, "Vzz_axis": "along c", "isotope": "27Al", "quadrupole_coupling_size_MHz": 3.83, "highest_NQR_line_MHz": 1.15}, "Ge1": {"Vzz_1e21_V_per_m2": -10.0, "asymmetry": 0.0, "isotope": "73Ge", "quadrupole_coupling_size_MHz": 47.4, "highest_NQR_line_MHz": 7.9}, "Ge2": {"Vzz_1e21_V_per_m2": -7.96, "asymmetry": 0.0, "isotope": "73Ge", "quadrupole_coupling_size_MHz": 37.7, "highest_NQR_line_MHz": 6.28}, "Ge3": {"Vzz_1e21_V_per_m2": -1.35, "asymmetry": 0.08, "isotope": "73Ge", "quadrupole_coupling_size_MHz": 6.41, "highest_NQR_line_MHz": 1.07}}}, "ground_state": {"method": "r²SCAN", "program": "our DFT code", "energy_above_hull_meV_per_atom": 69, "magnetic_order": "none"}, "notes_on_the_results": {"notes": ["By Löwdin's projections, Al's p orbital along the axis of Vzz holds 0.71 electrons, and the two across it 0.67 each on average. These counts move charge from anions to cations, so they compare only between sites with like neighbours, and to about 0.03 electron. In our tests an imbalance of under 0.2 electron followed the gradient poorly.", "The gradient at Pd1 and Pd2 is what is left of large parts that cancel. In our repeats of gradients over 0.3 × 10²¹ V/m² that passed our other checks, our DFT code's and VASP's sizes differed by over a quarter at 3 of 36 sites of Pd and 12 of 55 of Pt.", "At Sr, Pd1, Pd2, Ge1, Ge2 and Ge3, a coarser mesh of k-points may change the gradient by up to a quarter, or by 0.04 × 10²¹ V/m² where it is small."]}, "run_times": {"this_property": ["Our DFT code, r²SCAN single point with electric field gradients, 2 runs (10 atoms): 14 s (968 k-points) and 22 s (1,960 k-points) on 16 vCPUs (AMD EPYC).", "Our DFT code, r²SCAN single point (10 atoms, 432 k-points): 31 s on 4 vCPUs (AMD EPYC).", "Together these used 12 vCPU-minutes."]}}